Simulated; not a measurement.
{"formula": "Tl2OsCl2F4", "space_group": "C2/m", "property": "effective masses", "method": {"name": "r²SCAN without spin–orbit coupling or phonons, as the bare bands' conductivity masses, averaged over each edge's carriers at 300 K", "program": "The DFT code and BoltzTraP2 26.3.1"}, "notes": ["A carrier's mass is the harmonic mean over directions.", "The distance to the next band is the least at one k-point, among the states within 0.1 eV of the edge.", "The masses are averaged over magnetic domains.", "Spin–orbit coupling on its heavy atoms can change the masses markedly.", "The moments are held in their order, which a real crystal may have lost at 300 K. Another order, even of nearly the same energy, can halve or double a heavy mass.", "Values are capped at 50 mₑ. A heavier mass is only rough, and the interpolation's noise can make it far too light.", "The magnetic cell is 4 times as large as the crystal's primitive cell. That folds the bands, so the next band can be the same one, brought from another wavevector.", "The remaining notes are on the crystal's structure and ground state.", "With spin–orbit coupling a gap in r²SCAN is usually too narrow, so it needn't be nearer the real one than the gap without.", "The magnetic orders were compared without spin–orbit coupling, which is strong on Os, and can change which is lowest.", "r²SCAN can choose the wrong magnetic order, or give one to a crystal that really has none."], "caution": "Some of these results are doubtful; see the notes after them.", "structure": {"cell": {"a": 9.15, "b": 8.967, "c": 6.714, "beta": 132.69}, "sites": [["Tl", "4g", 0, 0.255, 0], ["Os", "2c", 0, 0, 0.5], ["Cl", "4h", 0, 0.2616, 0.5], ["F", "4i", 0.1172, 0, 0.3492], ["F", "4i", 0.2684, 0, 0.8694]], "relaxed_in": "r²SCAN", "starting_structure": "a calculated one from the Alexandria database"}, "values": {"electron_mass_mₑ": 30, "electron_masses_by_direction_mₑ": {"along c": 14, "along b": 47, "normal to the bc plane": "over 50"}, "electron_density_of_states_mass_mₑ": 14, "effective_density_of_conduction_states_at_300_K_per_cm3": 1.3e+21, "distance_to_the_next_conduction_band_of_its_spin_eV": 0.0, "hole_mass_mₑ": 48, "hole_masses_by_direction_mₑ": {"normal to the bc plane": 25, "along c": "over 50", "along b": "over 50"}, "hole_density_of_states_mass_mₑ": 13, "effective_density_of_valence_states_at_300_K_per_cm3": 1.2e+21, "distance_to_the_next_valence_band_of_its_spin_eV": 0.09}, "ground_state": {"method": "r²SCAN", "program": "dft", "energy_above_hull_meV_per_atom": 21, "magnetic_order": "antiferromagnetic"}, "notes_on_the_results": {"notes": ["Electrons: 14.5 mₑ along c, 47.2 along b and 100 normal to the bc plane, with a harmonic mean of 30.1. Their density-of-states mass, with all bands and valleys, is 14.1 mₑ. At the edge's own wavevector, the next band of its spin lies 0.04 eV higher. Among the states within 0.1 eV of the edge, that vertical distance falls to zero.", "Holes: 24.7 mₑ normal to the bc plane, 81 along c and 99 along b, with a harmonic mean of 47.6. Their density-of-states mass, with all bands and valleys, is 13.0 mₑ. At the edge's own wavevector, the next band of its spin lies 0.20 eV lower. Among the states within 0.1 eV of the edge, that vertical distance falls to about 0.09 eV.", "The gap of these bands, 0.64 eV, is well under HSE06's, 1.88, so their edges may be other states than the real ones, or have other shapes.", "The remaining notes are on the crystal's structure and ground state.", "The crystal's relaxation began in space group I4/mmm with 9 atoms in the primitive cell, and didn't keep that symmetry.", "The ground state's band edges weren't searched for again with spin–orbit coupling, so its gap with that may be too wide.", "Without a U, the gap in r²SCAN of a compound with moments on an open d shell can be several times too narrow."], "on_the_method": {"known_error": "We have no test on magnets or on bands as narrow as its electrons' and holes', whose masses depend strongly on the functional, and whose real carriers often hop as small polarons."}}, "run_times": {"this_property": ["r²SCAN single point with band energies, 5 runs (36 atoms, 60 k-points, spin-polarised): from 2.4 min (bands at 1 k-point) to 6.7 min (bands at 320 k-points) on 16 vCPUs (Intel Xeon), summing to 20 min.", "BoltzTraP2, band interpolation and Boltzmann transport (36 atoms, 12 bands, 95 irreducible k-points): 2 s on 4 vCPUs (AMD EPYC).", "Together these used 5.4 vCPU-hours."]}}